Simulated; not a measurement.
{"formula": "HfVAl", "space_group": "Cmcm", "property": "Bader charges", "method": {"name": "r²SCAN, with Bader's analysis of the density", "program": "our DFT code", "known_error": "In our tests on over 100 crystals, our DFT code's and VASP's mean charges of an element differed by 0.01 e in the median, and by about 0.3 e at most, in perchlorates, where our DFT code's match a calculation with all the electrons."}, "notes": ["A Bader charge is not an oxidation state: in a salt it's usually smaller, and in an alloy it also counts how the atoms share the space.", "Our own script averages the atoms' charges, and gives any maximum of the density on a bond between two like atoms of a non-metal or metalloid to those atoms.", "Electrons between the atoms, as in an electride, count as an atom's unless the density has a maximum there.", "The values leave out spin–orbit coupling.", "The remaining notes are on the crystal's structure and ground state.", "r²SCAN can give a metal moments that are too large, or that the real one lacks, and can choose the wrong order."], "structure": {"cell": {"a": 3.277, "b": 13.912, "c": 4.522}, "sites": [["Hf", "4c", 0, 0.0768, 0.25], ["V", "4c", 0, 0.7384, 0.25], ["Al", "4c", 0, 0.3868, 0.25]], "relaxed_in": "r²SCAN", "starting_structure": "a calculated one from the Alexandria database"}, "values": {"mean_charges_e": {"Hf": 0.71, "V": 0.08, "Al": -0.8}, "mean_basin_volumes_Å3": {"Hf": 17.7, "V": 14.9, "Al": 18.9}}, "ground_state": {"method": "r²SCAN", "program": "our DFT code", "energy_above_hull_meV_per_atom": 71, "magnetic_order": "antiferromagnetic"}, "notes_on_the_results": {"notes": ["The remaining notes are on the crystal's structure and ground state.", "The crystal's relaxation began in space group C2/m with 6 atoms in the primitive cell, and ended within 0.03 Å of the higher symmetry of space group Cmcm.", "Another structure of this formula, one built by analogy with a form of HfMnAl, in space group Amm2, lies 36 meV per atom below the crystal."]}, "run_times": {"this_property": ["Our DFT code, r²SCAN single point with Bader charges (12 atoms, 432 k-points, spin-polarised): 56 s on 16 vCPUs (Intel Xeon)."]}}